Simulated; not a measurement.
{"formula": "Ag3ZnF6", "space_group": "P2_1/c", "property": "lattice thermal conductivity", "of": {"temperature_K": 300}, "method": {"name": "the phonons' Boltzmann equation with three-phonon, four-phonon and isotope scattering but none by spins, and wave-like tunnelling between branches, on forces from r²SCAN", "program": "The DFT code, phono3py 4.13 and FourPhonon 1.3, with our own scripts for the force constants", "known_error": "In our tests near 300 K, some in PBEsol, crystals that were too anharmonic for this method or had imaginary modes came out at 0.3 to 4 times the measured value."}, "notes": ["The crystal is taken as perfectly ordered, and any mixing of its elements on one kind of site, as in a solid solution, would usually lower the conductivity, and greatly if their masses differ widely.", "An element's sites are numbered in the order in which the structure lists them.", "Wavevectors q are in the reciprocal axes of the conventional cell.", "The remaining notes are on the crystal's structure and ground state.", "r²SCAN can choose the wrong magnetic order, or give one to a crystal that really has none."], "caution": "Some of these results are doubtful; see the notes after them.", "values": {"conductivity_W_per_m_K": null}, "structure": {"cell": {"a": 5.454, "b": 5.71, "c": 10.047, "beta": 119.99}, "sites": [["Ag", "2a", 0, 0, 0], ["Ag", "4e", 0.2711, 0.0609, 0.7555], ["Zn", "2d", 0.5, 0, 0.5], ["F", "4e", 0.1838, 0.035, 0.2884], ["F", "4e", 0.2596, 0.6974, 0.0635], ["F", "4e", 0.373, 0.203, 0.0629]], "relaxed_in": "r²SCAN", "starting_structure": "a calculated one from the Alexandria database"}, "ground_state": {"method": "r²SCAN", "program": "dft", "energy_above_hull_meV_per_atom": 15, "magnetic_order": "antiferromagnetic"}, "notes_on_the_results": {"notes": ["The conductivity isn't settled, since at 300 K the calculated widths of its phonons are on average 12.3% of their frequencies, and we trust this perturbation theory only up to 8%. The fitted force constants give no imaginary phonon.", "The solution itself came to 1.00 W/(m K), as a mean over directions. That and the figures below may be far off, and count as no values. In our tests, crystals that were too anharmonic mostly came out at 0.4 to 0.9 times their measured conductivities, but CuI at 4 times. The force constants were fitted to the forces in 36 randomly displaced supercells, with Born charges found by perturbation theory with PBEsol+U, on the crystal as relaxed in that, with a U of 5 eV on Ag.", "By direction, the solution came to 1.05 W/(m K) along a, 1.21 along b and 0.77 along c, and its principal values are 0.73, 1.06 and 1.21. The lowest lies 9° from the normal to a and b.", "The forces are those of the antiferromagnetic state that was calculated, at 0 K. Its spins then have less symmetry than the crystal, so the fit averages the force constants over their domains, and misses the harmonic forces by 0.8%. Heat that the spins carry is left out, and so is their scattering of phonons. That scattering would lower the lattice's part, above all where the spins are disordered. In our test at 300 K, MnF₂, MnO and MnTe, and NiO and Fe₂O₃ with a U, came out at 0.7 to 1.4 times their measured conductivities, but Cr₂O₃ at 3.4 times.", "The heat capacity is 2.80 MJ/(m³ K). In displacements as large as classical thermal motion's, the cubic forces are 30% of the harmonic ones. The strongest bonds set that figure, which says little of a loosely held atom. Over all the modes, most of which carry little heat, the phonons' widths are on average 12.3% of their frequencies. Four-phonon collisions make 18% of the scattering of those that carry the heat.", "Half of the heat is carried by phonons below 35 cm⁻¹, and nine tenths below 308, in a spectrum that reaches 468. Half is carried by free paths of over 2.9 nm, in modes that hold 1.4% of the heat capacity. Half is carried by phonons that are faster than 1.5 km/s, and half by those that live longer than 2.3 ps. These medians follow whichever modes still carry the heat, so more scattering can raise them.", "By frequency, in steps of 50 cm⁻¹ from zero, the shares of the heat are 62, 14, 5, 3, 2, 3, 5 and 4%, with 2% above 400. By branch, counted from the lowest at each wavevector, the first 6 carry 23, 19, 11, 6, 2 and 1%, and the other 54 together 36%.", "These are the 8 modes with the largest shares of the heat on this mesh of 315 wavevectors, each with its number of equivalent wavevectors, its frequency, speed and lifetime, and their joint share: branch 3 at q = (0, 0, 1/5), ×2, 28 cm⁻¹, 3.5 km/s, 8.3 ps, 3.3%; branch 3 at q = (1/9, 0, −1/5), ×2, 26 cm⁻¹, 3.2 km/s, 8.6 ps, 3.0%; branch 1 at q = (0, 0, 1/5), ×2, 11 cm⁻¹, 1.9 km/s, 21 ps, 2.7%; branch 2 at q = (1/9, 1/7, −1/5), ×4, 21 cm⁻¹, 1.8 km/s, 10 ps, 2.2%; branch 2 at q = (0, 1/7, 0), ×2, 18 cm⁻¹, 1.9 km/s, 13 ps, 2.0%; branch 2 at q = (1/9, 0, −1/5), ×2, 14 cm⁻¹, 1.8 km/s, 18 ps, 1.9%; branch 2 at q = (0, 0, 1/5), ×2, 12 cm⁻¹, 1.8 km/s, 16 ps, 1.6%; branch 4 at q = (0, 1/7, 1/5), ×4, 44 cm⁻¹, 3.1 km/s, 2.7 ps, 1.6%. The modes nearest Γ also stand for the longer waves that the mesh misses, so their shares, and those of the lowest frequencies, depend on the mesh. The four-phonon rates are sampled at random, so the lifetime and share of a mode that is scattered mostly that way can be far off.", "It would be 11% higher without four-phonon scattering, the same with one isotope of each element, and the same by relaxation times, which treat every collision as resisting the flow. Tunnelling between modes gives 50% of it, or 0.50 W/(m K), which is left out of the shares of the heat above. Our own correction for the longest sound waves, which phono3py's mesh samples poorly, gives 7% of the conductivity. In grains of 100 nm, whose walls scatter every phonon, it is 0.95 W/(m K), or 95% as much. That includes 0.50 W/(m K) of tunnelling, which was calculated again with the walls' scattering added to the modes' widths. Of the heat in those grains, tunnelling aside, half is carried below 40 cm⁻¹ and nine tenths below 321, and the lowest three branches carry 50%. With tunnelling, the conductivity within such a grain is 1.00 W/(m K) along a, 1.17 along b and 0.72 along c. Tunnelling isn't calculated again for the mean values without four-phonon scattering and with one isotope of each element, but is held at 0.50 W/(m K).", "By the fitted force constants, the lowest optical mode at Γ is 38 cm⁻¹, with 72% of its kinetic energy on Ag (52% on Ag2 and 20% on Ag1), 16% on F and 12% on Zn; and the lowest mode of the waves that double the cell, at q = (1/2, 0, 0), is 8 cm⁻¹, with 70% of its kinetic energy on Ag (53% on Ag2 and 17% on Ag1) and 30% on F (15% on F1). Under 40 cm⁻¹ the fit can be off by tens of cm⁻¹, and can hide a weak instability. A mode can be low because its atoms are heavy, so these shares needn't show which atom is held most loosely.", "At 300 K its phonons are strongly damped. Heat then also shifts their frequencies, which is left out, and can change the value by a third or more.", "In its harmonic spectrum, by frozen waves, a mode at Γ or on the zone's boundary is too soft, beside the calculation's noise, to be sure of its frequency or that it's real.", "The remaining notes are on the crystal's structure and ground state.", "Without a U, the gap in r²SCAN of a compound with moments on an open d shell can be several times too narrow."]}, "run_times": {"this_property": ["Drawing of randomly displaced supercells: 2 s on 4 vCPUs (AMD EPYC).", "r²SCAN single point, 39 runs (spin-polarised): from 2.5 min (120 atoms, 12 k-points) to 18 min (200 atoms, 24 k-points) on 16 vCPUs, summing to 5.2 h.", "r²SCAN single point (200 atoms, 24 k-points, spin-polarised): 19 min on 32 vCPUs (Intel Xeon).", "PBEsol+U single point, 3 runs (40 atoms, spin-polarised): from 17 s (24 k-points) to 54 s (84 k-points) on 16 vCPUs (AMD EPYC), summing to 89 s.", "PBEsol+U search for the lowest filling of the orbitals (40 atoms, 6 k-points, spin-polarised, light settings): 35 s on 4 vCPUs (AMD EPYC).", "PBEsol+U relaxation (40 atoms, 36 k-points, spin-polarised, 8 steps): 57 s on 16 vCPUs (AMD EPYC).", "PBEsol+U single point with band energies, 3 runs (40 atoms, 84 k-points, spin-polarised): from 85 s (bands at 27 k-points) to 2.0 min (bands at 47 k-points) on 16 vCPUs, summing to 5.0 min.", "PBEsol+U DFPT permittivity and Born charges with their ground state (40 atoms, 54 k-points, further k-points of its own for the field's response, spin-polarised): 3.1 min on 16 vCPUs (AMD EPYC).", "phono3py and FourPhonon, phonon Boltzmann transport with three-phonon scattering and randomly sampled four-phonon processes, after a fit of force constants to given forces (20 atoms, 315 three-phonon q-points): 4.7 min on 16 vCPUs (AMD EPYC).", "Together these used 98 vCPU-hours."]}}